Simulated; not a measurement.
{"formula": "KZnBe3F9", "space_group": "P-6c2", "property": "Raman spectrum", "method": {"name": "harmonic modes at Γ, from force constants, Born charges and Raman tensors by perturbation theory in r²SCAN, with Placzek's formula for a powder's areas at 532 nm and 300 K, off resonance", "program": "The DFT code, with our own scripts for the modes, their symmetries and their areas", "known_error": "In our tests on 40 insulators, half of 110 measured Raman lines were met within 1.4%, and nine in ten within 7%; the line of largest area was the one that is measured strongest in 8 of 10 crystals (whose spectra we took from memory), and no efficiency was set against a measured one."}, "notes": ["Strongest means of largest area. Widths aren't calculated, and a narrow line may stand taller.", "Only a few kinds of bond are examined in naming a mode's motion, so it may also stretch others.", "Polar modes are given at their transverse frequencies, with only the Raman area that is scattered within about 15 cm⁻¹ of those. Their longitudinal and oblique waves scatter at other frequencies, and are left out of the lines, the total and the shares.", "Stability away from Γ wasn't calculated.", "The remaining notes are on the crystal's structure and ground state.", "The gap of a halide in r²SCAN is typically 25 to 35% too narrow, by our tests."], "caution": "Some of these results are doubtful; see the notes after them.", "values": {"lines_allowed_by_symmetry": 34, "strongest_line_cm-1": 426, "strongest_line_percent_of_area": 24, "strongest_line_efficiency_1e-9_per_cm_per_sr": 2.7, "total_efficiency_1e-9_per_cm_per_sr": 11, "lines": [{"frequency_cm-1": 71, "symmetry": "E″", "area_percent_of_strongest": "<1", "kinetic_energy_and_motion": "F 84%"}, {"frequency_cm-1": 82, "symmetry": "E″", "area_percent_of_strongest": 2, "kinetic_energy_and_motion": "F 63%, Zn 22%"}, {"frequency_cm-1": 105, "symmetry": "E″", "area_percent_of_strongest": "<1", "kinetic_energy_and_motion": "F 69%, K 30%; bends Be₃F₉ groups"}, {"frequency_cm-1": 108, "symmetry": "E′", "area_percent_of_strongest": 9, "kinetic_energy_and_motion": "F 84%; shifts Be₃F₉ groups"}, {"frequency_cm-1": 133, "symmetry": "E′", "area_percent_of_strongest": 10, "kinetic_energy_and_motion": "K 83%"}, {"frequency_cm-1": 140, "symmetry": "E″", "area_percent_of_strongest": 16, "kinetic_energy_and_motion": "F 74%, K 16%; bends Be₃F₉ groups"}, {"frequency_cm-1": 145, "symmetry": "E″", "area_percent_of_strongest": 3, "kinetic_energy_and_motion": "F 65%, Zn 18%"}, {"frequency_cm-1": 173, "symmetry": "E″", "area_percent_of_strongest": "<1", "kinetic_energy_and_motion": "F 56%, Zn 26%, K 16%"}, {"frequency_cm-1": 179, "symmetry": "E′", "area_percent_of_strongest": 5, "kinetic_energy_and_motion": "F 52%, Zn 41%"}, {"frequency_cm-1": 193, "symmetry": "A1′", "area_percent_of_strongest": 89, "kinetic_energy_and_motion": "F 91%; turns Be₃F₉ groups"}, {"frequency_cm-1": 209, "symmetry": "E′", "area_percent_of_strongest": 1, "kinetic_energy_and_motion": "F 95%; bends Be₃F₉ groups"}, {"frequency_cm-1": 229, "symmetry": "E′", "area_percent_of_strongest": 3, "kinetic_energy_and_motion": "F 83%; bends Be₃F₉ groups"}, {"frequency_cm-1": 254, "symmetry": "A1′", "area_percent_of_strongest": 74, "kinetic_energy_and_motion": "F 91%; bends Be₃F₉ groups"}, {"frequency_cm-1": 263, "symmetry": "E′", "area_percent_of_strongest": "<1", "kinetic_energy_and_motion": "F 99%; bends Be₃F₉ groups"}, {"frequency_cm-1": 265, "symmetry": "E″", "area_percent_of_strongest": 23, "kinetic_energy_and_motion": "F 96%; bends Be₃F₉ groups"}, {"frequency_cm-1": 285, "symmetry": "E″", "area_percent_of_strongest": "<1", "kinetic_energy_and_motion": "F 86%; bends Be₃F₉ groups"}, {"frequency_cm-1": 287, "symmetry": "E′", "area_percent_of_strongest": 10, "kinetic_energy_and_motion": "F 83%; bends Be₃F₉ groups"}, {"frequency_cm-1": 348, "symmetry": "E′", "area_percent_of_strongest": "<1", "kinetic_energy_and_motion": "F 84%, Be 16%; bends Be₃F₉ groups"}, {"frequency_cm-1": 371, "symmetry": "E″", "area_percent_of_strongest": 4, "kinetic_energy_and_motion": "F 90%; bends Be₃F₉ groups"}, {"frequency_cm-1": 376, "symmetry": "E′", "area_percent_of_strongest": 7, "kinetic_energy_and_motion": "F 76%, Be 16%; bends Be₃F₉ groups"}, {"frequency_cm-1": 411, "symmetry": "E″", "area_percent_of_strongest": "<1", "kinetic_energy_and_motion": "F 78%; bends Be₃F₉ groups"}, {"frequency_cm-1": 412, "symmetry": "A1′", "area_percent_of_strongest": 25, "kinetic_energy_and_motion": "F 98%; bends Be₃F₉ groups"}, {"frequency_cm-1": 426, "symmetry": "A1′", "area_percent_of_strongest": 100, "kinetic_energy_and_motion": "F 81%, Be 19%; bends Be₃F₉ groups"}, {"frequency_cm-1": 520, "symmetry": "A1′", "area_percent_of_strongest": 4, "kinetic_energy_and_motion": "F 82%, Be 18%; stretches Be–F symmetrically"}, {"frequency_cm-1": 592, "symmetry": "E′", "area_percent_of_strongest": 2, "kinetic_energy_and_motion": "F 90%; stretches Be–F symmetrically"}, {"frequency_cm-1": 605, "symmetry": "E′", "area_percent_of_strongest": 1, "kinetic_energy_and_motion": "F 90%; stretches Be–F"}, {"frequency_cm-1": 692, "symmetry": "A1′", "area_percent_of_strongest": "<1", "kinetic_energy_and_motion": "Be 62%, F 38%; stretches Be–F antisymmetrically"}, {"frequency_cm-1": 747, "symmetry": "E′", "area_percent_of_strongest": "<1", "kinetic_energy_and_motion": "Be 69%, F 31%; stretches Be–F"}, {"frequency_cm-1": 756, "symmetry": "E′", "area_percent_of_strongest": "<1", "kinetic_energy_and_motion": "Be 68%, F 31%; stretches Be–F"}, {"frequency_cm-1": 829, "symmetry": "E′", "area_percent_of_strongest": 2, "kinetic_energy_and_motion": "Be 86%; stretches Be–F"}, {"frequency_cm-1": 837, "symmetry": "E″", "area_percent_of_strongest": 10, "kinetic_energy_and_motion": "Be 82%, F 18%; stretches Be–F antisymmetrically"}, {"frequency_cm-1": 840, "symmetry": "E′", "area_percent_of_strongest": 3, "kinetic_energy_and_motion": "Be 84%, F 15%; stretches Be–F"}, {"frequency_cm-1": 857, "symmetry": "E″", "area_percent_of_strongest": 2, "kinetic_energy_and_motion": "Be 79%, F 21%; stretches Be–F antisymmetrically"}, {"frequency_cm-1": 896, "symmetry": "A1′", "area_percent_of_strongest": 6, "kinetic_energy_and_motion": "Be 80%, F 20%; stretches Be–F symmetrically"}], "optical_modes_by_where_symmetry_allows_them": {"Raman": "7A1′ + 12E″", "infrared": "6A2″", "Raman and infrared": "15E′", "neither Raman nor infrared": "5A1″ + 9A2′"}, "mean_electronic_permittivity": 1.86}, "structure": {"cell": {"a": 6.566, "c": 9.635}, "sites": [["K", "2a", 0, 0, 0], ["Zn", "2c", "1/3", "2/3", 0], ["Be", "6k", 0.4475, 0.0555, 0.25], ["F", "6k", 0.4237, 0.2833, 0.25], ["F", "12l", 0.0822, 0.4094, 0.1182]], "relaxed_in": "r²SCAN", "starting_structure": "a measured one from the Crystallography Open Database"}, "ground_state": {"method": "r²SCAN", "program": "dft", "energy_above_hull_meV_per_atom": 0, "magnetic_order": "none"}, "notes_on_the_results": {"notes": ["The line at 193 cm⁻¹ is 89% as strong as the strongest, so a small error could make them change places.", "In the vibration at 426 cm⁻¹, with the largest move of an atom taken as 0.1 Å, the first-order changes of length include +0.02 to +0.03 Å for Be–F (1.53 to 1.58 Å long), +0.02 Å for Zn–F (2.02 Å long) and −0.07 Å for K–F (2.71 Å long).", "For the three strongest lines, the sites with at least 15% of the kinetic energy are: F1 (43%), F2 (38%) and Be (19%) in the A1′ line at 426 cm⁻¹; F2 (76%) in the A1′ line at 193 cm⁻¹; F2 (77%) in the A1′ line at 254 cm⁻¹. An element's sites are numbered in the structure's order."]}, "run_times": {"this_property": ["r²SCAN DFPT Γ-point phonons, permittivity and Born charges with their ground state (28 atoms, 48 k-points, further k-points of its own for the field's response): 73 s on 16 vCPUs (AMD EPYC).", "r²SCAN DFPT Raman tensors and χ⁽²⁾ with their ground state (28 atoms, 18 k-points, further k-points of its own for the field's response): 44 s on 16 vCPUs (AMD EPYC).", "Together these used 31 vCPU-minutes."]}}